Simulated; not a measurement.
{"material": "amorphous SiO₂/largely crystalline HfO₂ with an oxide layer of 75% Mg and 25% Ge", "family": "dipole layers between amorphous silica and largely crystalline hafnia", "design": {"dopant": "Ge", "codopant": "Mg", "share": 75}, "added_cations_1e14_per_cm2": {"Ge": 1.81, "Mg": 5.44}, "method": "Learned potentials made this structure. NEP89 quenched the two films, and PET-MAD relaxed them, and then, with every mass set to 25 u, melted the middle of the stack at 5000 K, held it at 3200 K for 4.5 ps, cooled it to 1400 K in 9 ps and then to 100 K, and relaxed it. r²SCAN at 500 eV (PAW, Γ point, dipole correction) then relaxed it for up to 12 steps, towards 0.12 eV/Å. Atoms tagged 0 stayed where the potentials put them, and those tagged 2 moved as one body. The undoped stacks' and crystalline oxides' values were calculated beforehand in the DFT code, with the same PAW files. A threshold shift is the vacuum step of a blank, which is the same stack with a layer of HfO₂, less this stack's.", "check_against_measurements": "This method missed its check: for six elements, differences between mean shifts were 0.32 V off, where 0.25 was allowed and predicting no change gives 0.44. That supports a large change's direction, and not its size. The other quantities are unchecked. No measured shift was compared for Ge.", "limits": "There is no silicon channel, gate metal or fixed charge, and the layer was put at the interface by hand. The potentials have no explicit long-range electrostatics. PET-MAD's energies favour large dipoles more than r²SCAN's do, so it probably exaggerates differences between layers. The slab's free faces can set its gap. The melt's height is fixed by an assumed volume for each oxide, which the added thickness mostly repeats.", "note": "This is one small glass. Its step scatters from glass to glass by 0.6 to 1.2 V, depending on the layer, so only the mean of many is a prediction. A state's shares are as the DFT code divides it among the atoms, and another division would give other shares.", "zero_of_the_shifts": "The blank only adds HfO₂ to HfO₂, which should shift nothing, yet its vacuum step lies 0.26 ± 0.05 V from that of the stack with no layer, for an unknown cause. So the zero of these shifts is unsure by about that much, and those from the blank were mostly more negative than the measured ones.", "threshold_shift_of_all_cells_V": {"mean": -0.305, "standard_error": 0.086, "cells": 127, "mean_from_the_stack_with_no_layer": -0.042}, "r2SCAN": {"vacuum_step_hafnia_less_silica_eV": -1.58, "slab_gap_eV": 3.745, "highest_filled_state_shares": {"Si": 0.03, "O": 0.94, "Hf": 0.02, "Mg": 0.01, "Ge": 0.0}, "lowest_empty_state_shares": {"Si": 0.01, "O": 0.57, "Hf": 0.15, "Mg": 0.04, "Ge": 0.23}, "threshold_shift_V": -0.261, "largest_force_left_eV_per_angstrom": 0.077, "dopants": {"Ge": {"effective_coordination_number": 4.79, "oxygen_bond_angstrom": 1.818, "share_of_its_oxygens_on_Si": 0.11, "share_of_its_oxygens_on_Hf": 1.0}, "Mg": {"effective_coordination_number": 4.57, "oxygen_bond_angstrom": 2.045, "share_of_its_oxygens_on_Si": 0.32, "share_of_its_oxygens_on_Hf": 0.79}}, "Si_O_Si_bridges": 42, "oxygens_on_one_Si": 12, "O_O_bonds": 0}, "structure_from_the_learned_potentials": {"cell_angstrom": [10.5, 10.5, 29.0], "elements": "Si O O O O Si Si O O O Si O Si O O Si Si O Si Si O O O O O O O Si O O Si O O O O O O O Si O Si Si O O Si O Si O O O O Si O O O O Si O O O Si O O Si O O Si O O Si Si Si O O O O Hf O O Hf Hf O O O O O Hf O O O O O Hf O O O Hf O O O O O O Hf O O Hf Hf Hf O O O O O Hf O O Hf Hf Hf O O Hf O O Hf O O O O Hf Hf O O Hf O Hf O Hf Hf O Hf Hf O O Mg O O O Ge O Mg Ge Mg Mg Mg O O Mg O O O", "tags": "111110100100100011010101010011010011110010011010100100100001111001011011112111211211121112121122212211112122121221111112222221212122112222122222111111111111111111", "positions_angstrom": [[8.423, 3.972, 12.355], [8.042, 1.219, 15.327], [2.835, 8.415, 11.462], [9.014, 10.405, 17.956], [9.786, 6.191, 11.184], [1.683, 9.349, 6.193], [9.163, 6.954, 9.895], [3.358, 4.165, 8.788], [4.925, 0.256, 5.95], [8.464, 0.373, 10.63], [9.61, 0.079, 6.377], [5.833, 0.377, 8.417], [4.843, 2.518, 11.228], [0.012, 7.313, 9.069], [5.95, 8.423, 5.621], [5.747, 9.278, 8.687], [7.82, 1.82, 10.227], [3.945, 0.311, 16.201], [7.364, 8.308, 6.465], [3.218, 0.764, 13.145], [2.105, 6.207, 8.036], [10.053, 4.208, 12.546], [8.967, 1.576, 6.199], [7.319, 5.184, 12.14], [4.511, 8.769, 7.742], [5.272, 8.766, 10.178], [7.072, 8.589, 8.048], [4.584, 9.181, 6.147], [7.922, 3.245, 13.713], [2.05, 0.373, 12.094], [1.116, 0.447, 8.498], [4.983, 4.121, 11.626], [8.209, 4.13, 6.889], [3.106, 8.949, 5.47], [1.134, 8.197, 13.834], [1.516, 5.551, 13.023], [6.24, 1.951, 10.608], [4.401, 1.747, 12.565], [8.014, 2.541, 7.121], [8.266, 6.064, 8.789], [0.112, 7.839, 14.951], [0.682, 6.831, 7.664], [0.907, 7.991, 6.586], [5.024, 6.837, 12.081], [8.933, 9.525, 11.456], [1.533, 2.036, 8.483], [8.507, 2.789, 15.176], [8.243, 2.182, 8.693], [1.515, 5.095, 10.439], [2.145, 10.183, 7.504], [6.48, 2.259, 6.713], [1.585, 9.589, 11.286], [10.131, 0.107, 7.934], [10.202, 5.732, 7.008], [8.403, 8.249, 10.544], [7.892, 6.78, 6.296], [8.597, 5.654, 7.24], [3.987, 2.076, 7.523], [8.492, 9.428, 6.057], [0.04, 9.225, 11.591], [0.565, 5.354, 11.773], [3.8, 6.519, 9.88], [8.483, 3.005, 11.082], [5.31, 1.259, 7.154], [0.48, 10.253, 5.499], [3.671, 2.122, 10.162], [3.064, 2.584, 8.721], [1.488, 10.139, 9.801], [2.496, 4.236, 15.44], [2.675, 5.5, 9.356], [4.254, 7.682, 10.878], [5.703, 5.339, 12.47], [4.229, 5.495, 17.103], [7.317, 0.187, 19.91], [2.052, 9.298, 21.717], [8.98, 7.617, 14.727], [8.543, 9.706, 14.958], [8.38, 9.712, 12.978], [9.05, 9.298, 21.715], [3.527, 9.082, 17.119], [0.237, 9.183, 18.078], [3.802, 8.971, 23.529], [0.194, 2.606, 19.013], [2.317, 1.71, 14.158], [0.357, 0.148, 19.818], [2.048, 1.325, 21.515], [2.397, 6.071, 16.33], [9.206, 5.011, 17.911], [3.866, 5.727, 19.788], [5.551, 4.046, 21.715], [5.998, 0.588, 17.859], [9.052, 4.05, 21.719], [7.127, 9.39, 18.161], [7.189, 7.867, 19.597], [3.801, 1.279, 23.47], [0.3, 6.531, 23.48], [3.803, 10.41, 21.999], [5.064, 2.67, 15.601], [7.301, 6.53, 23.475], [2.052, 4.049, 21.714], [2.084, 7.706, 17.827], [1.953, 10.264, 17.864], [7.831, 2.713, 19.046], [5.496, 1.698, 19.443], [0.304, 3.72, 23.528], [0.131, 7.901, 19.596], [5.551, 7.825, 23.105], [0.3, 10.412, 22.0], [3.146, 2.208, 15.86], [7.3, 3.72, 23.53], [6.818, 5.795, 17.318], [0.3, 8.973, 23.528], [9.049, 1.326, 21.518], [3.35, 7.736, 15.597], [5.596, 6.558, 19.137], [8.885, 7.861, 17.694], [3.916, 0.169, 19.778], [9.102, 1.25, 19.447], [8.964, 6.788, 19.434], [9.05, 7.826, 23.106], [9.052, 6.577, 21.521], [3.802, 6.529, 23.477], [5.55, 2.574, 23.105], [5.549, 1.325, 21.519], [0.301, 1.279, 23.472], [2.264, 1.271, 19.322], [7.299, 8.971, 23.53], [5.146, 8.291, 18.121], [5.549, 6.573, 21.522], [6.957, 9.408, 16.055], [9.051, 2.574, 23.104], [2.05, 7.827, 23.109], [3.767, 2.659, 19.832], [7.288, 5.3, 19.761], [0.302, 5.164, 22.006], [5.552, 9.296, 21.713], [3.802, 5.163, 22.004], [7.302, 1.278, 23.476], [5.588, 4.558, 15.935], [7.302, 5.161, 22.003], [2.05, 6.577, 21.524], [2.051, 2.574, 23.101], [7.302, 10.412, 22.002], [3.801, 3.72, 23.529], [5.645, 3.583, 18.237], [3.031, 8.274, 13.714], [5.535, 5.252, 14.095], [10.034, 3.188, 15.349], [0.125, 5.351, 19.947], [7.389, 4.195, 18.191], [10.417, 9.244, 15.902], [5.914, 0.791, 15.91], [0.23, 4.268, 18.561], [1.851, 6.677, 19.546], [8.777, 6.39, 16.361], [0.924, 3.992, 14.189], [3.921, 9.948, 13.664], [7.554, 3.69, 16.25], [3.593, 4.126, 18.558], [1.722, 5.017, 18.05], [2.546, 2.47, 17.7], [0.407, 6.496, 15.866]]}, "structure_after_r2SCAN": {"cell_angstrom": [10.5, 10.5, 29.0], "elements": "Si O O O O Si Si O O O Si O Si O O Si Si O Si Si O O O O O O O Si O O Si O O O O O O O Si O Si Si O O Si O Si O O O O Si O O O O Si O O O Si O O Si O O Si O O Si Si Si O O O O Hf O O Hf Hf O O O O O Hf O O O O O Hf O O O Hf O O O O O O Hf O O Hf Hf Hf O O O O O Hf O O Hf Hf Hf O O Hf O O Hf O O O O Hf Hf O O Hf O Hf O Hf Hf O Hf Hf O O Mg O O O Ge O Mg Ge Mg Mg Mg O O Mg O O O", "tags": "111110100100100011010101010011010011110010011010100100100001111001011011112111211211121112121122212211112122121221111112222221212122112222122222111111111111111111", "positions_angstrom": [[8.503, 3.967, 12.339], [8.387, 1.238, 15.256], [2.885, 8.408, 11.369], [9.471, 10.447, 17.903], [9.823, 6.213, 11.196], [1.683, 9.349, 6.193], [9.172, 6.941, 9.898], [3.358, 4.165, 8.788], [4.925, 0.256, 5.95], [8.458, 0.332, 10.605], [9.61, 0.079, 6.377], [5.833, 0.377, 8.417], [4.866, 2.523, 11.21], [0.012, 7.313, 9.069], [5.95, 8.423, 5.621], [5.747, 9.278, 8.687], [7.831, 1.79, 10.222], [4.397, 0.299, 16.1], [7.364, 8.308, 6.465], [3.334, 0.69, 13.138], [2.105, 6.207, 8.036], [10.133, 4.184, 12.47], [8.967, 1.576, 6.199], [7.382, 5.156, 12.062], [4.511, 8.769, 7.742], [5.32, 8.743, 10.171], [7.072, 8.589, 8.048], [4.584, 9.181, 6.147], [8.076, 3.368, 13.786], [2.1, 0.329, 12.15], [1.116, 0.447, 8.498], [5.019, 4.124, 11.62], [8.209, 4.13, 6.889], [3.106, 8.949, 5.47], [1.458, 8.209, 13.727], [1.597, 5.54, 12.986], [6.251, 1.948, 10.583], [4.436, 1.765, 12.556], [8.014, 2.541, 7.121], [8.266, 6.064, 8.789], [0.482, 7.862, 14.892], [0.682, 6.831, 7.664], [0.907, 7.991, 6.586], [5.046, 6.828, 12.066], [8.965, 9.502, 11.435], [1.533, 2.036, 8.483], [8.821, 2.813, 15.147], [8.243, 2.182, 8.693], [1.521, 5.098, 10.42], [2.145, 10.183, 7.504], [6.48, 2.259, 6.713], [1.628, 9.576, 11.293], [10.131, 0.107, 7.934], [10.202, 5.732, 7.008], [8.406, 8.226, 10.552], [7.892, 6.78, 6.296], [8.597, 5.654, 7.24], [3.987, 2.076, 7.523], [8.492, 9.428, 6.057], [0.073, 9.206, 11.567], [0.603, 5.36, 11.762], [3.845, 6.485, 9.854], [8.513, 2.912, 11.142], [5.31, 1.259, 7.154], [0.48, 10.253, 5.499], [3.678, 2.134, 10.164], [3.064, 2.584, 8.721], [1.51, 10.197, 9.828], [2.797, 4.199, 15.342], [2.675, 5.5, 9.356], [4.286, 7.662, 10.831], [5.776, 5.334, 12.432], [4.612, 5.422, 16.975], [7.806, 0.21, 19.873], [2.544, 9.334, 21.674], [9.348, 7.636, 14.689], [8.883, 9.711, 14.903], [8.463, 9.694, 12.971], [9.543, 9.334, 21.673], [3.984, 9.051, 16.994], [0.699, 9.221, 18.003], [4.295, 9.008, 23.487], [0.657, 2.643, 18.962], [2.508, 1.586, 14.249], [0.84, 0.185, 19.763], [2.54, 1.362, 21.473], [2.792, 6.036, 16.239], [9.659, 5.053, 17.876], [4.342, 5.764, 19.729], [6.043, 4.083, 21.673], [6.442, 0.633, 17.841], [9.544, 4.086, 21.676], [7.581, 9.431, 18.147], [7.664, 7.909, 19.576], [4.293, 1.315, 23.427], [0.792, 6.567, 23.438], [4.295, 10.447, 21.956], [5.457, 2.716, 15.579], [7.794, 6.566, 23.432], [2.545, 4.086, 21.671], [2.548, 7.701, 17.739], [2.442, 10.249, 17.808], [8.301, 2.747, 19.024], [5.97, 1.758, 19.414], [0.796, 3.756, 23.486], [0.616, 7.944, 19.527], [6.043, 7.862, 23.063], [0.793, 10.449, 21.957], [3.537, 2.213, 15.795], [7.792, 3.756, 23.488], [7.235, 5.83, 17.298], [0.793, 9.01, 23.486], [9.541, 1.362, 21.476], [3.755, 7.692, 15.484], [6.084, 6.609, 19.13], [9.325, 7.893, 17.662], [4.396, 0.199, 19.76], [9.578, 1.285, 19.398], [9.45, 6.829, 19.393], [9.543, 7.862, 23.064], [9.545, 6.614, 21.479], [4.295, 6.566, 23.435], [6.043, 2.611, 23.062], [6.041, 1.361, 21.476], [0.793, 1.316, 23.429], [2.751, 1.266, 19.277], [7.792, 9.007, 23.487], [5.589, 8.296, 18.068], [6.041, 6.609, 21.479], [7.358, 9.424, 16.049], [9.544, 2.611, 23.062], [2.543, 7.863, 23.067], [4.216, 2.688, 19.797], [7.774, 5.336, 19.732], [0.794, 5.201, 21.964], [6.044, 9.333, 21.671], [4.294, 5.2, 21.962], [7.794, 1.315, 23.434], [6.024, 4.583, 15.872], [7.794, 5.198, 21.961], [2.542, 6.614, 21.482], [2.544, 2.611, 23.059], [7.795, 10.449, 21.96], [4.293, 3.757, 23.487], [6.096, 3.632, 18.265], [3.359, 8.179, 13.608], [5.7, 5.283, 14.056], [10.348, 3.189, 15.258], [0.611, 5.391, 19.904], [7.829, 4.229, 18.17], [10.807, 9.27, 15.83], [6.336, 0.841, 15.902], [0.676, 4.305, 18.519], [2.351, 6.711, 19.485], [9.2, 6.426, 16.333], [1.234, 3.935, 14.124], [4.128, 9.89, 13.532], [7.949, 3.677, 16.297], [4.063, 4.145, 18.506], [2.172, 5.022, 17.99], [3.03, 2.455, 17.648], [0.803, 6.541, 15.825]]}, "run_times": ["melt and quench of 2 cells with the learned potential PET-MAD, 64 runs (162 atoms): 1,965 to 5,062 s each on 4 vCPUs (AMD EPYC, Intel Xeon).", "r²SCAN relaxation, 128 runs (162 atoms): 95 to 1,274 s each on 16 vCPUs (AMD EPYC, Intel Xeon).", "HSE06 single point, 3 runs (162 atoms): 422 to 584 s each on 16 vCPUs (AMD EPYC)."]}